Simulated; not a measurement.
{"formula": "PoO2", "space_group": "Fm-3m", "property": "point defect", "of": {"defect": "N on O's site"}, "method": {"name": "HSE06 supercell at one k-point, with the atoms held where r²SCAN left them after a search in PBEsol, and corrected for its size", "program": "VASP 6.6.1, with our DFT code for the band gap and the permittivities, and pydefect 0.10.1 for the correction", "known_error": "Only two deep acceptors' levels were checked, which were 0.06 and 0.13 eV deeper than measured."}, "notes": ["Charges from +3 to −1 were calculated, in a supercell of 60 atoms whose images lie 10.2 Å apart. There, at one mean-value k-point, away from Γ, VASP relaxed 18 defect structures with PBEsol, and then, with r²SCAN, the best at each charge that the defect held. A relaxation stops, often at its first step in the second functional, once it is predicted to gain under 4 meV more in the first or 8 meV in the second, and that gain is counted. One that runs out of steps may have up to 50 meV left. The size correction (after Kumagai and Oba) uses a static permittivity of over 200.", "Each charge's spin was chosen at a k-point that splits degenerate levels, and in PBEsol unless another came close there, so a higher one may be the true one. Only the nearest neighbours are listed, so longer bonds may be left out.", "In such a compound of Po, HSE06's gap may be too wide as well as too narrow, and the levels' depths err with it.", "The remaining notes are on the crystal's structure and ground state.", "A real form can lie above another if it is made at high pressure or temperature. DFT can also misrank two forms, as r²SCAN puts rutile above anatase, and hcp Co above bcc.", "Nearly all the compounds of Po from which the hull is built are copies of like elements' compounds, so a missing competing phase is likelier than usual.", "Without spin–orbit coupling, the gap in r²SCAN of a compound of Pb, Bi or Po can be far wider than the real one, as it is in PbTe and Bi₂Te₃.", "With spin–orbit coupling a gap in r²SCAN is usually too narrow, so it needn't be nearer the real one than the gap without."], "caution": "Some of these results are doubtful; see the notes after them.", "values": {"host_band_gap_eV": 2.58, "stable_charges": null, "transition_levels": [{"charges": "+3/+2", "above_valence_band_eV": 1.14, "below_conduction_band_eV": 1.45}, {"charges": "+2/+1", "above_valence_band_eV": null, "below_conduction_band_eV": null}, {"charges": "+1/-1", "above_valence_band_eV": null, "below_conduction_band_eV": null}]}, "structure": {"cell": {"a": 5.453}, "sites": [["Po", "4a", 0, 0, 0], ["O", "8c", 0.25, 0.25, 0.25]], "relaxed_in": "r²SCAN", "starting_structure": "a measured one from the Crystallography Open Database"}, "ground_state": {"method": "r²SCAN", "program": "our DFT code", "energy_above_hull_meV_per_atom": 73, "magnetic_order": "none"}, "notes_on_the_results": {"notes": ["VASP then ran HSE06 on six of the defect's structures and on the perfect cell, with the atoms held. Those are the states that were stable in r²SCAN or might become so, and the hybrid hasn't tested any other charge. The valence-band top is the perfect cell's highest level, moved by r²SCAN's step from its k-point to the true top, and the gap of 2.6 eV is HSE06's by our DFT code. These values leave out spin–orbit coupling, which narrows the ground state's gap by 0.62 eV.", "The study in r²SCAN has these doubts. The closed shell at a charge of +1 came out unstable beside a stable open one, from whose structure it wasn't started. So a lower form or spin of it may have been missed, and its energy and levels aren't settled. That charge may be the lowest in mid-gap, so the energy there isn't settled. The hybrid ran only on its structures, so a level beside a charge of +1 isn't settled here either.", "As the Fermi level rises through the gap, the defect's charge seems to go from +3 to +2, then +1, then −1. (+3/+2) lies 1.14 eV above the valence-band top and 1.45 eV below the conduction-band bottom. (+2/+1) isn't settled, and came out 1.40 eV above the valence-band top and 1.18 eV below the conduction-band bottom. (+1/−1) isn't settled, and came out 1.54 eV above the valence-band top and 1.04 eV below the conduction-band bottom. It takes more than one electron at once (negative U), and there the charge 0 lies 0.49 eV higher.", "Counting from the valence-band top, the study from r²SCAN's energies, in the same gap, has (+3/+2) at 1.19 eV; (+2/−1) at 1.22 eV. Not all of that study's levels are settled.", "At a charge of −1, it has 4 Po at 2.27 Å and 6 O at 2.72 to 2.75 Å, where O had 4 Po at 2.36 Å and 6 O at 2.73 Å. At a charge of +1, it has 6 O at 1.43 to 2.84 Å and 2 Po at 2.16 Å, where O had 4 Po at 2.36 Å and 6 O at 2.73 Å (of which 2 Po are now 2.75 to 2.78 Å away), and lies 0.3 Å off the site, and one O atom has moved 1.5 Å towards the defect's site. At a charge of +2, with one unpaired electron and 82% of the atoms' spin on one N and one O, it has 1 O at 1.33 Å and 2 Po at 2.22 to 2.25 Å, where O had 4 Po at 2.36 Å and 6 O at 2.73 Å (of which 2 Po are now 3.58 to 3.69 Å away and 5 O are now 2.93 to 4.17 Å away), and lies 1.6 Å off the site. At a charge of +3, with two unpaired electrons and 77% of the atoms' spin on one N and one O, it has 1 O at 1.27 Å and 2 Po at 2.35 Å, where O had 4 Po at 2.36 Å and 6 O at 2.73 Å (of which 2 Po are now 3.55 to 3.73 Å away and 5 O are now 2.97 to 4.18 Å away), and lies 1.6 Å off the site.", "At a charge of +3, HSE06 leaves a force of 1.0 eV/Å, net of any in the perfect cell, on an atom, so that state might gain up to some tenths of an eV by relaxing.", "The remaining notes are on the crystal's structure and ground state.", "Its volume ends 9% smaller than in the measured structure from which it began, which is beyond the usual error.", "The crystal lies 73 meV per atom above another structure of this formula, one built by analogy with a form of TeO₂, in space group Pbca."]}, "run_times": {"this_property": ["Our DFT code, r²SCAN single point (3 atoms, 6×6×6 k-mesh): 2 s on 4 vCPUs (AMD EPYC).", "Our DFT code, HSE06 single point with band energies (3 atoms, 6×6×6 k-mesh, bands at 2 k-points): 9 s on 16 vCPUs (AMD EPYC).", "Our DFT code, r²SCAN single point with band energies (3 atoms, 432 k-points, bands at 4 k-points): 2 s on 4 vCPUs (AMD EPYC).", "Our DFT code, r²SCAN DFPT Γ-point phonons, permittivity and Born charges with their ground state (3 atoms, 6×6×6 k-mesh, 6×6×6 k-mesh for the field's response in a reduced basis, 10×10×10 k-mesh for the sum of the electric susceptibility): 22 s on 4 vCPUs (Intel Xeon 6975P-C).", "Our DFT code, r²SCAN DFPT Γ-point phonons with their ground state (3 atoms, 1,024 k-points): 1.9 min on 4 vCPUs (AMD EPYC 7R43).", "pydefect, finite-size charge corrections, 29 runs: 1 to 3 s each on 4 vCPUs (AMD EPYC), summing to 69 s.", "Its runs, timed or not, include those on the perfect crystal, and the semilocal search for the defect's structures."]}}